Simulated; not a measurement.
{"formula": "KTb2CuS4", "space_group": "Cmcm", "property": "refractive index and optical absorption", "method": {"name": "r²SCAN by independent particles, moved to HSE06's gap, without excitons, local fields, phonons or spin–orbit coupling", "program": "our DFT code"}, "notes": ["The 4f electrons of Tb are held in the core, so every transition from or to them is missing, and the real crystal can absorb light below these onsets.", "The onsets share the error of HSE06's gap. In our tests on 80 compounds of Cu or Ag, HSE06 missed the measured gap by 0.35 eV on average, and was usually too narrow.", "Coordinates of k are in the reciprocal axes of the conventional cell.", "The remaining notes are on the crystal's structure and ground state.", "Tb is calculated as trivalent, with its 4f electrons held in the core, so their moment and levels are left out. Its PAW file is pslibrary's, regenerated with an added f projector that was set by agreement with VASP.", "r²SCAN puts Cu's and Ag's filled d levels too high, so such a compound's gap is typically 0.6 to 1.1 eV too narrow, and can close."], "caution": "Some of these results are doubtful; see the notes after them.", "structure": {"cell": {"a": 3.96, "b": 13.501, "c": 13.713}, "sites": [["K", "4c", 0, 0.1085, 0.25], ["Tb", "8f", 0, 0.3655, 0.0628], ["Cu", "4c", 0, 0.8369, 0.25], ["S", "4a", 0, 0, 0], ["S", "4c", 0, 0.4303, 0.25], ["S", "8f", 0, 0.2632, 0.6121]], "relaxed_in": "r²SCAN", "starting_structure": "a measured one from the Crystallography Open Database"}, "values": {"refractive_index_at_long_wavelengths": 2.37, "electronic_permittivity": 5.6, "refractive_index_at_589_nm": 2.53, "refractive_index_at_589_nm_by_polarisation": {"along a": 2.53, "along b": 2.45, "along c": 2.61}, "birefringence_at_long_wavelengths": 0.129, "birefringence_at_589_nm": 0.152, "abbe_number": null, "onset_of_direct_absorption_at_1_per_μm_eV": 2.26, "onset_above_band_gap_eV": 0.38, "onset_of_direct_absorption_at_10_per_μm_eV": 3.69, "direct_absorption_at_589_nm_per_μm": 0.018, "efficiency_of_an_ideal_solar_cell_0.5_μm_thick_by_direct_absorption_percent": 10.4}, "ground_state": {"method": "r²SCAN", "program": "our DFT code", "energy_above_hull_meV_per_atom": 0, "magnetic_order_without_4f_moments": "none"}, "notes_on_the_results": {"notes": ["Every transition is moved up by 0.78 eV, which makes the least direct gap 2.04 eV, as in HSE06. The band gap in HSE06 is 1.88 eV, and without phonons nothing is absorbed between the two.", "The transition across r²SCAN's least direct gap, at the zone-boundary point k = (0, 1, 0), is forbidden or nearly so: its Kane energy 2|p|²/m is under 0.01 eV. The first transition at that point whose mean Kane energy is 1 eV or more lies 1.56 eV higher.", "Some polarisation reaches 1 per μm at 2.21 eV, and at 2.61 eV all of them do, a spread of 0.40 eV. By axis, it is first reached at 2.44 eV along a, 2.21 eV along b and 2.61 eV along c. In between, the strongest absorption falls back to 1.4 per μm, at 2.50 eV.", "Up to 9 eV, the mean ε₂, smoothed, has peaks of 0.24 at 2.5 eV, 8.0 at 4.4 eV and 6.7 at 8.7 eV.", "Light of 589 nm lies above the direct gap, so the index there is the real part of a complex one, which we haven't tested and which can change fast with the wavelength. The mean index rises by 0.1027 from 656 to 486 nm, for an Abbe number of 14.9, which doesn't count, since the crystal absorbs at or near those wavelengths.", "Sunlight (AM1.5G) offers 17.4 mA/cm² above the band gap of 1.88 eV, of which a film 500 nm thick on a mirror, with no reflection at its front, absorbs 7.3 by direct transitions. With only the radiative loss of a perfect absorber with that gap, a film's efficiency would be 10.4%."], "on_the_method": {"known_error": "We have no test with 4f electrons held in the core, and in our tests on 54 other crystals with direct gaps over 1.2 eV, it missed the refractive index measured below the gap by 3% on average."}}, "run_times": {"this_property": ["Our DFT code, HSE06 single point with band energies (16 atoms, 40 k-points, bands at 2 k-points): 2.4 min on 16 vCPUs (AMD EPYC).", "Our DFT code, r²SCAN single point with independent-particle optics, 2 runs (16 atoms, 48 k-points): 23 s (1 k-point for the optics, 44 empty bands) and 6.0 min (89 empty bands) on 4 vCPUs (AMD EPYC).", "Together these used 63 vCPU-minutes."]}}